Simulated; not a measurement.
{"material": "amorphous SiO₂/largely crystalline HfO₂ with an oxide layer of 50% Ba and 50% Sr", "family": "dipole layers between amorphous silica and largely crystalline hafnia", "design": {"dopant": "Ba", "codopant": "Sr", "share": 50}, "added_cations_1e14_per_cm2": {"Ba": 3.63, "Sr": 3.63}, "method": "Learned potentials made this structure. NEP89 quenched the two films, and PET-MAD relaxed them, and then, with every mass set to 25 u, melted the middle of the stack at 5000 K, held it at 3200 K for 4.5 ps, cooled it to 1400 K in 9 ps and then to 100 K, and relaxed it. r²SCAN at 500 eV (PAW, Γ point, dipole correction) then relaxed it for up to 12 steps, towards 0.12 eV/Å. Atoms tagged 0 stayed where the potentials put them, and those tagged 2 moved as one body. The undoped stacks' and crystalline oxides' values were calculated beforehand in the DFT code, with the same PAW files. A threshold shift is the vacuum step of a blank, which is the same stack with a layer of HfO₂, less this stack's.", "check_against_measurements": "This method missed its check: for six elements, differences between mean shifts were 0.32 V off, where 0.25 was allowed and predicting no change gives 0.44. That supports a large change's direction, and not its size. The other quantities are unchecked. No measured shift was compared for Ba. Measured with Sr alone, in other stacks: the most negative of five caps of unknown dose (Kirsch et al., Applied Physics Letters, 2008), whose shifts were 0.25 to 0.6 V in size (Sivasubramani et al., VLSI Symposium 2007).", "limits": "There is no silicon channel, gate metal or fixed charge, and the layer was put at the interface by hand. The potentials have no explicit long-range electrostatics. PET-MAD's energies favour large dipoles more than r²SCAN's do, so it probably exaggerates differences between layers. The slab's free faces can set its gap. The melt's height is fixed by an assumed volume for each oxide, which the added thickness mostly repeats.", "note": "This is one small glass. Its step scatters from glass to glass by 0.6 to 1.2 V, depending on the layer, so only the mean of many is a prediction. A state's shares are as the DFT code divides it among the atoms, and another division would give other shares.", "zero_of_the_shifts": "The blank only adds HfO₂ to HfO₂, which should shift nothing, yet its vacuum step lies 0.26 ± 0.05 V from that of the stack with no layer, for an unknown cause. So the zero of these shifts is unsure by about that much, and those from the blank were mostly more negative than the measured ones.", "threshold_shift_of_all_cells_V": {"mean": -1.174, "standard_error": 0.09, "cells": 127, "mean_from_the_stack_with_no_layer": -0.912}, "r2SCAN": {"vacuum_step_hafnia_less_silica_eV": -0.159, "slab_gap_eV": 3.736, "highest_filled_state_shares": {"O": 0.93, "Si": 0.0, "Hf": 0.02, "Sr": 0.0, "Ba": 0.05}, "lowest_empty_state_shares": {"O": 0.62, "Si": 0.18, "Hf": 0.03, "Sr": 0.07, "Ba": 0.1}, "threshold_shift_V": -0.81, "largest_force_left_eV_per_angstrom": 0.113, "dopants": {"Ba": {"effective_coordination_number": 4.55, "oxygen_bond_angstrom": 2.623, "share_of_its_oxygens_on_Si": 0.5, "share_of_its_oxygens_on_Hf": 0.56}, "Sr": {"effective_coordination_number": 4.37, "oxygen_bond_angstrom": 2.463, "share_of_its_oxygens_on_Si": 0.33, "share_of_its_oxygens_on_Hf": 0.78}}, "Si_O_Si_bridges": 44, "oxygens_on_one_Si": 8, "O_O_bonds": 0}, "structure_from_the_learned_potentials": {"cell_angstrom": [10.5, 10.5, 30.0], "elements": "O O O Si O O Si O O Si Si Si O O Si Si O Si O Si O Si Si Si O O Si O Si O O O Si Si O O Si O O Si O O Si O O O O O O O O O O Si O Si Si O O Si O O O O O O O O Si O O O O Hf Hf O O O O O O O O Hf Hf O O Hf O O O Hf O O O O Hf Hf O O O O Hf O Hf O O O Hf O Hf Hf O O O O O Hf Hf Hf O O O Hf Hf O O Hf O Hf O O O Hf O Hf O O O O Hf O Hf O Sr O O Ba O Sr Sr Ba Ba O O O O Ba O Sr", "tags": "0110111100111100010000100000110111010111101111010000110011100111100010102121122122212112121111111122221112222122121112211221221112222211211222111111111111111111", "positions_angstrom": [[9.99, 1.163, 5.67], [6.924, 1.263, 11.348], [4.529, 0.214, 13.502], [6.334, 0.602, 7.46], [10.036, 8.28, 9.629], [10.414, 4.148, 12.781], [9.724, 2.803, 13.603], [0.926, 8.362, 11.558], [8.33, 4.993, 8.163], [7.31, 4.896, 9.427], [10.375, 1.642, 9.573], [4.159, 8.621, 10.075], [7.518, 9.277, 14.471], [0.054, 3.018, 10.446], [10.016, 8.405, 8.051], [2.273, 7.023, 7.28], [2.165, 5.665, 6.382], [0.287, 4.415, 11.198], [5.89, 4.426, 8.746], [10.462, 2.546, 6.459], [2.137, 4.033, 8.452], [7.879, 7.685, 6.237], [4.192, 3.538, 11.79], [8.198, 4.75, 6.546], [9.816, 9.944, 7.55], [5.176, 10.099, 6.908], [4.969, 8.501, 7.13], [7.59, 0.715, 6.442], [7.201, 2.849, 11.688], [7.25, 6.351, 10.291], [8.616, 7.689, 7.674], [5.809, 3.508, 12.121], [7.439, 7.596, 11.382], [10.202, 7.416, 10.965], [2.608, 6.528, 8.805], [7.807, 3.736, 10.471], [9.007, 10.452, 6.225], [3.499, 4.206, 13.06], [4.077, 7.431, 11.09], [7.585, 0.172, 10.294], [2.415, 10.273, 12.041], [3.49, 7.952, 6.686], [6.583, 7.975, 14.285], [1.772, 4.99, 10.95], [9.0, 0.917, 10.016], [3.804, 1.958, 11.578], [8.546, 9.016, 5.473], [10.406, 1.451, 13.215], [6.987, 0.029, 8.825], [0.841, 7.789, 7.329], [8.214, 6.169, 5.703], [1.482, 3.083, 6.099], [4.704, 10.022, 10.825], [3.962, 0.387, 12.011], [6.249, 7.796, 6.392], [5.566, 3.624, 7.347], [2.715, 5.053, 9.618], [7.116, 6.695, 15.111], [0.909, 0.457, 10.018], [2.477, 4.132, 6.867], [10.492, 2.224, 8.042], [9.786, 3.168, 15.188], [2.636, 9.119, 9.602], [7.476, 9.147, 10.844], [8.988, 7.556, 12.035], [5.664, 2.043, 7.66], [4.088, 3.887, 6.719], [4.992, 8.235, 8.719], [1.65, 9.697, 10.725], [6.736, 4.058, 6.299], [4.004, 4.383, 10.377], [9.41, 3.754, 6.116], [3.597, 0.435, 22.513], [5.9, 0.21, 20.453], [2.184, 5.691, 22.998], [8.291, 3.835, 19.328], [3.376, 8.688, 17.218], [8.805, 2.193, 24.478], [8.807, 9.189, 24.479], [5.172, 0.102, 16.291], [1.069, 0.442, 22.713], [6.32, 3.943, 22.713], [0.748, 9.192, 24.525], [9.167, 5.978, 18.26], [10.101, 0.441, 24.105], [4.981, 8.098, 14.617], [1.948, 7.49, 18.967], [2.186, 9.191, 22.998], [6.704, 2.113, 20.983], [8.806, 5.693, 24.48], [10.059, 9.131, 19.858], [10.444, 4.201, 20.593], [9.696, 1.28, 18.518], [7.217, 9.184, 20.89], [7.567, 7.226, 18.583], [4.304, 0.672, 19.189], [6.36, 7.331, 20.225], [8.983, 2.91, 17.51], [8.849, 7.436, 22.52], [3.555, 9.189, 24.471], [8.849, 0.437, 22.522], [0.747, 2.192, 24.526], [3.172, 9.419, 19.124], [2.144, 7.896, 14.97], [3.738, 9.61, 15.372], [6.321, 0.444, 22.712], [3.596, 3.939, 22.515], [1.068, 3.941, 22.71], [4.849, 7.441, 24.1], [7.318, 5.707, 21.001], [7.437, 9.192, 23.006], [2.184, 2.192, 22.997], [2.874, 5.534, 16.857], [5.995, 2.192, 24.526], [5.216, 5.773, 19.619], [5.315, 3.317, 18.821], [8.381, 4.803, 16.882], [4.848, 0.44, 24.098], [10.101, 3.941, 24.104], [5.47, 1.63, 17.606], [0.885, 2.398, 20.697], [1.07, 7.441, 22.712], [6.322, 7.443, 22.714], [6.497, 3.974, 20.255], [4.849, 3.941, 24.099], [5.996, 5.691, 24.527], [2.205, 0.289, 15.226], [0.429, 0.526, 19.925], [1.98, 9.282, 20.881], [7.436, 2.193, 23.004], [3.554, 2.19, 24.468], [3.556, 5.693, 24.47], [0.749, 5.69, 24.524], [10.101, 7.441, 24.104], [6.818, 0.478, 18.794], [0.698, 7.609, 20.513], [3.598, 7.437, 22.513], [7.394, 2.049, 16.778], [9.77, 6.2, 20.157], [8.846, 3.94, 22.522], [7.436, 5.692, 23.006], [5.995, 9.194, 24.526], [1.958, 7.21, 16.865], [4.875, 8.77, 20.039], [3.579, 6.68, 13.154], [10.356, 7.007, 16.997], [1.734, 0.22, 18.602], [9.343, 5.863, 14.724], [6.508, 7.44, 12.674], [8.435, 9.543, 18.105], [3.093, 4.739, 19.205], [2.504, 2.79, 15.075], [0.321, 9.708, 14.023], [4.72, 2.837, 16.197], [1.542, 5.525, 20.909], [8.134, 2.884, 13.042], [0.133, 4.26, 18.571], [5.636, 5.263, 16.741], [10.072, 5.813, 10.693], [6.596, 1.034, 14.509]]}, "structure_after_r2SCAN": {"cell_angstrom": [10.5, 10.5, 30.0], "elements": "O O O Si O O Si O O Si Si Si O O Si Si O Si O Si O Si Si Si O O Si O Si O O O Si Si O O Si O O Si O O Si O O O O O O O O O O Si O Si Si O O Si O O O O O O O O Si O O O O Hf Hf O O O O O O O O Hf Hf O O Hf O O O Hf O O O O Hf Hf O O O O Hf O Hf O O O Hf O Hf Hf O O O O O Hf Hf Hf O O O Hf Hf O O Hf O Hf O O O Hf O Hf O O O O Hf O Hf O Sr O O Ba O Sr Sr Ba Ba O O O O Ba O Sr", "tags": "0110111100111100010000100000110111010111101111010000110011100111100010102121122122212112121111111122221112222122121112211221221112222211211222111111111111111111", "positions_angstrom": [[9.99, 1.163, 5.67], [6.939, 1.276, 11.34], [4.54, 0.251, 13.369], [6.334, 0.602, 7.46], [10.031, 8.303, 9.623], [10.435, 4.182, 12.724], [9.741, 2.831, 13.522], [0.917, 8.368, 11.538], [8.33, 4.993, 8.163], [7.31, 4.896, 9.427], [10.391, 1.655, 9.568], [4.123, 8.606, 10.05], [7.447, 9.347, 14.296], [0.104, 3.035, 10.41], [10.016, 8.405, 8.051], [2.273, 7.023, 7.28], [2.165, 5.665, 6.382], [0.314, 4.435, 11.149], [5.89, 4.426, 8.746], [10.462, 2.546, 6.459], [2.137, 4.033, 8.452], [7.879, 7.685, 6.237], [4.196, 3.526, 11.728], [8.198, 4.75, 6.546], [9.816, 9.944, 7.55], [5.176, 10.099, 6.908], [4.969, 8.501, 7.13], [7.59, 0.715, 6.442], [7.208, 2.868, 11.663], [7.259, 6.364, 10.233], [8.616, 7.689, 7.674], [5.807, 3.512, 12.08], [7.454, 7.617, 11.306], [10.212, 7.413, 10.936], [2.608, 6.528, 8.805], [7.833, 3.744, 10.452], [9.007, 10.452, 6.225], [3.469, 4.159, 12.989], [3.999, 7.415, 11.052], [7.607, 0.198, 10.279], [2.417, 10.294, 11.967], [3.49, 7.952, 6.686], [6.534, 8.03, 14.12], [1.797, 5.026, 10.953], [8.997, 0.972, 9.994], [3.825, 1.963, 11.422], [8.546, 9.016, 5.473], [10.365, 1.475, 13.072], [6.987, 0.029, 8.825], [0.841, 7.789, 7.329], [8.214, 6.169, 5.703], [1.482, 3.083, 6.099], [4.702, 10.009, 10.745], [3.953, 0.406, 11.896], [6.249, 7.796, 6.392], [5.566, 3.624, 7.347], [2.723, 5.065, 9.608], [7.118, 6.751, 14.897], [0.899, 0.446, 9.975], [2.477, 4.132, 6.867], [10.492, 2.224, 8.042], [9.85, 3.18, 15.108], [2.61, 9.108, 9.551], [7.568, 9.171, 10.804], [8.983, 7.509, 11.994], [5.664, 2.043, 7.66], [4.088, 3.887, 6.719], [4.992, 8.235, 8.719], [1.636, 9.688, 10.686], [6.736, 4.058, 6.299], [4.018, 4.402, 10.337], [9.41, 3.754, 6.116], [3.661, 0.571, 22.151], [5.862, 0.329, 20.175], [2.248, 5.828, 22.636], [8.294, 3.981, 19.04], [3.361, 8.686, 16.934], [8.869, 2.329, 24.115], [8.871, 9.325, 24.116], [5.108, 0.168, 16.107], [1.133, 0.578, 22.35], [6.384, 4.08, 22.351], [0.811, 9.329, 24.162], [9.059, 6.064, 18.012], [10.165, 0.578, 23.743], [4.932, 8.096, 14.465], [1.916, 7.617, 18.663], [2.249, 9.328, 22.636], [6.697, 2.252, 20.65], [8.87, 5.83, 24.118], [10.068, 9.262, 19.598], [10.489, 4.306, 20.262], [9.702, 1.39, 18.302], [7.212, 9.307, 20.539], [7.502, 7.342, 18.286], [4.278, 0.814, 18.906], [6.295, 7.454, 19.938], [9.015, 2.995, 17.237], [8.912, 7.572, 22.158], [3.619, 9.326, 24.109], [8.913, 0.573, 22.159], [0.81, 2.329, 24.163], [3.164, 9.528, 18.788], [2.024, 7.906, 14.725], [3.723, 9.668, 15.155], [6.385, 0.58, 22.35], [3.66, 4.075, 22.152], [1.132, 4.078, 22.348], [4.912, 7.578, 23.737], [7.323, 5.848, 20.645], [7.501, 9.329, 22.643], [2.247, 2.329, 22.635], [2.81, 5.542, 16.55], [6.058, 2.328, 24.164], [5.16, 5.889, 19.343], [5.31, 3.45, 18.504], [8.323, 4.876, 16.619], [4.912, 0.577, 23.736], [10.165, 4.077, 23.742], [5.491, 1.735, 17.358], [1.015, 2.522, 20.383], [1.134, 7.577, 22.349], [6.386, 7.58, 22.352], [6.492, 4.109, 19.951], [4.912, 4.078, 23.736], [6.059, 5.828, 24.164], [2.164, 0.319, 15.039], [0.481, 0.636, 19.66], [1.997, 9.417, 20.537], [7.499, 2.329, 22.642], [3.618, 2.326, 24.106], [3.619, 5.829, 24.107], [0.812, 5.827, 24.162], [10.165, 7.577, 23.742], [6.797, 0.606, 18.534], [0.683, 7.717, 20.211], [3.662, 7.574, 22.151], [7.434, 2.084, 16.522], [9.791, 6.281, 19.854], [8.91, 4.076, 22.159], [7.5, 5.829, 22.644], [6.059, 9.33, 24.164], [1.905, 7.229, 16.623], [4.845, 8.917, 19.742], [3.47, 6.628, 13.106], [10.3, 7.074, 16.767], [1.731, 0.339, 18.271], [9.349, 5.949, 14.549], [6.44, 7.502, 12.516], [8.411, 9.659, 17.907], [3.099, 4.723, 18.92], [2.478, 2.828, 15.017], [0.229, 9.738, 13.998], [4.805, 2.894, 15.868], [1.583, 5.652, 20.564], [8.142, 2.952, 13.007], [0.133, 4.322, 18.246], [5.606, 5.356, 16.452], [10.102, 5.821, 10.606], [6.564, 1.129, 14.362]]}, "run_times": ["melt and quench of 2 cells with the learned potential PET-MAD, 64 runs (160 atoms): 2,020 to 5,320 s each on 4 vCPUs (AMD EPYC, Intel Xeon).", "r²SCAN relaxation, 127 runs (160 atoms): 115 to 1,219 s each on 16 vCPUs (AMD EPYC, Intel Xeon).", "HSE06 single point, 4 runs (160 atoms): 393 to 486 s each on 16 vCPUs (AMD EPYC)."]}